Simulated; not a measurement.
{"series": "Ions by the loss of F from ScFₙ, in the gas", "what_changes": "the number of F ligands, n", "about": "These values are gathered from the members' own records, and the series may have further members that aren't given here. A pair of members is compared in the methods that have both. The methods disagree on it if two put it in opposite orders, each by more than any stated margin, and it's otherwise too close to tell if one is within that margin. Signs are counted likewise. A percentage is null where the mean size is within the margin. Agreement between methods doesn't show that they're right.", "quantities": [{"quantity": "the threshold at 0 K of dissociative attachment, with the electron on what is lost, in eV", "methods_and_checks": ["A threshold is the least energy that an electron has to bring for the parts at rest, with no barrier or resonance calculated, and a negative one means that the step gives out energy. Single points in PySCF, in a triple-zeta basis with diffuse functions (quadruple zeta for CCSD(T)), on ωB97X-D3(BJ) structures, with a shared spin–orbit shift and, unless the value is vertical, zero-point energy. A member may never have been made. Each ion has the lowest form that any start reached. Other isomers weren't searched for, and may lie lower. Thresholds of attachment aren't checked against measurements."], "members": [{"member": "e⁻ + ScF → Sc + F⁻", "note": "In ωB97M-V, ScF is a mixture of spins (⟨S²⟩ is 0.35, against 0.00 for a pure singlet), and no energy is corrected for that.", "ωB97M-V": 2.77, "PBE0-D3(BJ)": 2.93, "r²SCAN-D4": 3.25, "B2GP-PLYP-D3(BJ)": 2.77, "CCSD(T)": 2.93}, {"member": "e⁻ + ScF2 → ScF + F⁻", "note": "In ωB97M-V, ScF is a mixture of spins (⟨S²⟩ is 0.35, against 0.00 for a pure singlet), and no energy is corrected for that.", "ωB97M-V": 3.04, "PBE0-D3(BJ)": 3.22, "r²SCAN-D4": 3.31, "B2GP-PLYP-D3(BJ)": 3.15, "CCSD(T)": 3.09}, {"member": "e⁻ + ScF3 → ScF2 + F⁻", "ωB97M-V": 3.44, "PBE0-D3(BJ)": 3.42, "r²SCAN-D4": 3.49, "B2GP-PLYP-D3(BJ)": 3.44, "CCSD(T)": 3.58}], "agreement": {"margin": 0.05, "all methods": {"on_each_member's_sign": {"agree": 3, "disagree": 0}, "on_each_pair's_order": {"agree": 3, "disagree": 0}}, "PBE0-D3(BJ) against ωB97M-V": {"on_each_member's_sign": {"agree": 3, "disagree": 0}, "on_each_pair's_order": {"agree": 3, "disagree": 0}, "mean_difference": 0.107, "mean_absolute_difference_as_percent_of_the_mean_size": 3.9, "mean_absolute_difference_in_changes_between_members_as_percent_of_their_mean_size": 29.9}, "r²SCAN-D4 against ωB97M-V": {"on_each_member's_sign": {"agree": 3, "disagree": 0}, "on_each_pair's_order": {"agree": 3, "disagree": 0}, "mean_difference": 0.267, "mean_absolute_difference_as_percent_of_the_mean_size": 8.6, "mean_absolute_difference_in_changes_between_members_as_percent_of_their_mean_size": 64.2}, "B2GP-PLYP-D3(BJ) against ωB97M-V": {"on_each_member's_sign": {"agree": 3, "disagree": 0}, "on_each_pair's_order": {"agree": 3, "disagree": 0}, "mean_difference": 0.0367, "mean_absolute_difference_as_percent_of_the_mean_size": 1.2, "mean_absolute_difference_in_changes_between_members_as_percent_of_their_mean_size": 16.4}, "CCSD(T) against ωB97M-V": {"on_each_member's_sign": {"agree": 3, "disagree": 0}, "on_each_pair's_order": {"agree": 3, "disagree": 0}, "mean_difference": 0.117, "mean_absolute_difference_as_percent_of_the_mean_size": 3.8, "mean_absolute_difference_in_changes_between_members_as_percent_of_their_mean_size": 16.4}}}, {"quantity": "the threshold at 0 K of dissociative ionisation, in eV", "methods_and_checks": ["A threshold is the least energy that an electron has to bring for the parts at rest, with no barrier or resonance calculated, and a negative one means that the step gives out energy. Single points in PySCF, in a triple-zeta basis with diffuse functions (quadruple zeta for CCSD(T)), on ωB97X-D3(BJ) structures, with a shared spin–orbit shift and, unless the value is vertical, zero-point energy. A member may never have been made. Each ion has the lowest form that any start reached. Other isomers weren't searched for, and may lie lower. The check that follows covers only the members that are marked as within it. On 16 measured thresholds of dissociative ionisation (of halomethanes, three hydrides and three carbonyls), ωB97M-V is off by a mean of 0.25 eV (2.1%), which passes the limit of 3% that was set beforehand, as do its trends."], "members": [{"member": "e⁻ + ScF → Sc⁺ + F + 2 e⁻", "note": "In ωB97M-V, ScF is a mixture of spins (⟨S²⟩ is 0.35, against 0.00 for a pure singlet), and no energy is corrected for that. In r²SCAN-D4, Sc⁺ slid away from the electronic state that it started in.", "ωB97M-V": 12.58, "PBE0-D3(BJ)": 12.49, "r²SCAN-D4": 12.66, "B2GP-PLYP-D3(BJ)": 12.59, "CCSD(T)": 12.83}, {"member": "e⁻ + ScF2 → ScF⁺ + F + 2 e⁻", "note": "ωB97M-V is 0.38 eV from CCSD(T) for this value, so the main value is unsure.", "ωB97M-V": 12.83, "PBE0-D3(BJ)": 12.86, "r²SCAN-D4": 13.07, "B2GP-PLYP-D3(BJ)": 13.07, "CCSD(T)": 13.21}, {"member": "e⁻ + ScF3 → ScF2⁺ + F + 2 e⁻", "ωB97M-V": 13.75, "PBE0-D3(BJ)": 13.66, "r²SCAN-D4": 13.69, "B2GP-PLYP-D3(BJ)": 13.84, "CCSD(T)": 13.95}], "agreement": {"margin": 0.05, "all methods": {"on_each_member's_sign": {"agree": 3, "disagree": 0}, "on_each_pair's_order": {"agree": 3, "disagree": 0}}, "PBE0-D3(BJ) against ωB97M-V": {"on_each_member's_sign": {"agree": 3, "disagree": 0}, "on_each_pair's_order": {"agree": 3, "disagree": 0}, "mean_difference": -0.05, "mean_absolute_difference_as_percent_of_the_mean_size": 0.5, "mean_absolute_difference_in_changes_between_members_as_percent_of_their_mean_size": 10.3}, "r²SCAN-D4 against ωB97M-V": {"on_each_member's_sign": {"agree": 3, "disagree": 0}, "on_each_pair's_order": {"agree": 3, "disagree": 0}, "mean_difference": 0.0867, "mean_absolute_difference_as_percent_of_the_mean_size": 1.0, "mean_absolute_difference_in_changes_between_members_as_percent_of_their_mean_size": 25.6}, "B2GP-PLYP-D3(BJ) against ωB97M-V": {"on_each_member's_sign": {"agree": 3, "disagree": 0}, "on_each_pair's_order": {"agree": 3, "disagree": 0}, "mean_difference": 0.113, "mean_absolute_difference_as_percent_of_the_mean_size": 0.9, "mean_absolute_difference_in_changes_between_members_as_percent_of_their_mean_size": 19.7}, "CCSD(T) against ωB97M-V": {"on_each_member's_sign": {"agree": 3, "disagree": 0}, "on_each_pair's_order": {"agree": 3, "disagree": 0}, "mean_difference": 0.277, "mean_absolute_difference_as_percent_of_the_mean_size": 2.1, "mean_absolute_difference_in_changes_between_members_as_percent_of_their_mean_size": 15.4}}}, {"quantity": "the threshold at 0 K of dissociative attachment, with the electron on what remains, in eV", "methods_and_checks": ["A threshold is the least energy that an electron has to bring for the parts at rest, with no barrier or resonance calculated, and a negative one means that the step gives out energy. Single points in PySCF, in a triple-zeta basis with diffuse functions (quadruple zeta for CCSD(T)), on ωB97X-D3(BJ) structures, with a shared spin–orbit shift and, unless the value is vertical, zero-point energy. A member may never have been made. Each ion has the lowest form that any start reached. Other isomers weren't searched for, and may lie lower. Thresholds of attachment aren't checked against measurements."], "members": [{"member": "e⁻ + ScF2 → ScF⁻ + F", "ωB97M-V": 5.56, "PBE0-D3(BJ)": 5.54, "r²SCAN-D4": 5.81, "B2GP-PLYP-D3(BJ)": 5.73, "CCSD(T)": 5.68}, {"member": "e⁻ + ScF3 → ScF2⁻ + F", "ωB97M-V": 5.65, "PBE0-D3(BJ)": 5.61, "r²SCAN-D4": 5.88, "B2GP-PLYP-D3(BJ)": 5.66, "CCSD(T)": 5.58}], "agreement": {"margin": 0.05, "all methods": {"on_each_member's_sign": {"agree": 2, "disagree": 0}, "on_each_pair's_order": {"agree": 0, "disagree": 1}}, "PBE0-D3(BJ) against ωB97M-V": {"on_each_member's_sign": {"agree": 2, "disagree": 0}, "on_each_pair's_order": {"agree": 1, "disagree": 0}, "mean_difference": -0.03, "mean_absolute_difference_as_percent_of_the_mean_size": 0.5, "mean_absolute_difference_in_changes_between_members_as_percent_of_their_mean_size": 22.2}, "r²SCAN-D4 against ωB97M-V": {"on_each_member's_sign": {"agree": 2, "disagree": 0}, "on_each_pair's_order": {"agree": 1, "disagree": 0}, "mean_difference": 0.24, "mean_absolute_difference_as_percent_of_the_mean_size": 4.3, "mean_absolute_difference_in_changes_between_members_as_percent_of_their_mean_size": 22.2}, "B2GP-PLYP-D3(BJ) against ωB97M-V": {"on_each_member's_sign": {"agree": 2, "disagree": 0}, "on_each_pair's_order": {"agree": 0, "disagree": 1}, "mean_difference": 0.09, "mean_absolute_difference_as_percent_of_the_mean_size": 1.6, "mean_absolute_difference_in_changes_between_members_as_percent_of_their_mean_size": 177.8}, "CCSD(T) against ωB97M-V": {"on_each_member's_sign": {"agree": 2, "disagree": 0}, "on_each_pair's_order": {"agree": 0, "disagree": 1}, "mean_difference": 0.025, "mean_absolute_difference_as_percent_of_the_mean_size": 1.7, "mean_absolute_difference_in_changes_between_members_as_percent_of_their_mean_size": 211.1}}}]}